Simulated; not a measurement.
{"molecule": "RuBr3", "what": "How ruthenium tribromide ionises, takes up an electron and breaks into ions, in the gas", "formula": "Br3Ru", "about": "Each species is calculated as one molecule in vacuum, in its lowest form found. Molecules are chosen to fill series, and some have never been made.", "series": ["The ions of MBr3, in the gas", "The ions of RuX3, in the gas", "The ions of RuCl₃₋ₙBrₙ, in the gas", "The ions of RuBrₙ, in the gas", "Ions by the loss of Br from MBr3, in the gas", "Ions by the loss of X from RuX3, in the gas", "Ions by the loss of Br from RuCl₃₋ₙBrₙ, in the gas", "Ions by the loss of Br from RuBrₙ, in the gas"], "method": {"program": "PySCF 2.15.1, with density fitting. Our own code converges most of its orbitals, by direct minimisation, moves the atoms, and does some of its sums in a faster order.", "structures": "Relaxed in ωB97X-D3(BJ) and def2-TZVP (def2-SVP on C and H past 12 atoms), with core potentials beyond Kr, and with diffuse s and p functions for an anion. Differences of its forces gave the harmonic vibrations. Hirshfeld's charges and spins rest on spherical, spin-restricted Hartree–Fock atoms in their ground configurations, with fractional fillings.", "search": "A neutral's shapes, conformers and spins were searched with the learned potential OrbMol-v2, and then with DFT. Each ion was relaxed in its likely spins, first in def2-SVP, from the neutral's structure, from forms that the potential proposed and, with up to 8 atoms, from stretched and bent ones. It's the lowest form that any start reached, even if its bonds changed. Other isomers weren't searched for, and may lie lower.", "energies": "Differences of single points on those structures, with all electrons and scalar relativity (X2C), in x2c-TZVPPall with diffuse s, p and d functions (on H, x2c-TZVPall with a diffuse s). Each electronic state is the lowest found in ωB97X-D3(BJ), and the other methods start from it. Open shells are unrestricted, and so is a singlet where that was found to lower it. The main method is ωB97M-V, whose VV10 term is added after convergence, and B2GP-PLYP is a double hybrid. Each species has the spin that is lowest in ωB97M-V, unless all three other functionals put another lower. PBE0, and r²SCAN more so, tend to spread a hole or an extra electron too widely, which makes such ions too stable. An anion counts only if it holds its electron, in ωB97M-V and at its own structure, since the energy of one that doesn't depends on the basis.", "CCSD(T)": "On BHandHLYP's determinant of the same state, in x2c-QZVPPall with diffuse s to f functions (on H, x2c-TZVPPall with diffuse s and p). The empty orbitals are cut to the natural ones with fillings over about 10⁻⁴, and MP2 adds the rest. The valence is correlated, with the outer core of groups 1 to 12 and the filled d shell of groups 13 and 14. It isn't extrapolated to a complete basis.", "shared_terms": "Every method's value includes the same spin–orbit shift, from two-component X2C with Boettger's screening, in a split-valence basis, with 30% exact and 70% non-collinear Slater exchange, whose spin part is scaled where a transition metal's spin would otherwise change. In tests that scaling itself lowered a state by up to 0.14 eV (2% of an ionisation energy), and which states had it isn't recorded. The shift can also miss much of a degenerate level's lowering, which matters most in small radicals of heavy metals. Adiabatic values and thresholds are for 0 K, with the same unscaled zero-point energies. Vertical ones have none. An affinity is positive where the anion lies below the neutral.", "neutrals_whose_search_was_refined_in_PBE0-D3(BJ)_in_dft": ["RuBr3", "RuBr2"]}, "checks_against_measurements": ["On 24 measured vertical ionisation energies of transition metals' compounds (d⁰ and d¹⁰ halides and oxides, metallocenes and two carbonyls), ωB97M-V is off by a mean of 0.22 eV (2.3%), which passes the limit of 5% that was set beforehand, as do its trends. It had no case like this one, so this counts as unchecked.", "On 23 measured adiabatic ionisation energies of transition metals' compounds (small oxides, carbonyls, Cp compounds and three monofluorides), ωB97M-V is off by a mean of 0.22 eV (2.9%), which passes the limit of 5% that was set beforehand, as do its trends. It had no case like this one, so this counts as unchecked.", "On 36 measured adiabatic electron affinities of transition metals' compounds (mostly oxides and carbonyls, with only two halides), ωB97M-V is off by a mean of 0.20 eV (9.8%), which passes the limit of 12% that was set beforehand, as do its trends. It had no case like this one, so this counts as unchecked.", "On 14 measured vertical detachment energies (two thirds of them of metal halides' closed-shell anions), ωB97M-V is off by a mean of 0.13 eV (2.7%), but that is too few to judge. It gave no value for 1 more. Its mean signed error is -2.0%, and its largest is 0.22 eV. Its differences between related molecules are 17% off, and 5 of the 5 that are clearly not zero have the right sign. The other methods' mean errors are PBE0-D3(BJ) 11.1% on 14, r²SCAN-D4 15.0% on 14, B2GP-PLYP-D3(BJ) 5.4% on 14, CCSD(T) 1.2% on 14.", "On 16 measured thresholds of dissociative ionisation (of halomethanes, three hydrides and three carbonyls), ωB97M-V is off by a mean of 0.25 eV (2.1%), which passes the limit of 3% that was set beforehand, as do its trends. It had no case like this one, so this counts as unchecked.", "Vertical affinities and the other thresholds have no check of their own."], "check_of_the_search": "120 of these molecules, of up to 25 atoms, were drawn at random and calculated again from other starts, with twice the search. Of 63 main-group ones, 59 kept their ionisation energies and adiabatic affinity within 0.05 eV (about 0.5% of an ionisation energy), and in 1 a value changed by over 0.2 eV or only one search found the ion. Of 57 with a transition metal, 54 kept their ionisation energies and adiabatic affinity within 0.05 eV (about 0.5% of an ionisation energy), and in none a value changed by over 0.2 eV or only one search found the ion.", "check_in_a_second_code": "Psi4 1.11 repeated ωB97M-V's single points for 56 small molecules drawn at random, from its own first guess and with no search for the electronic state. Of 99 adiabatic ionisation energies and affinities, 88 agree within 0.02 eV (about 0.2% of an ionisation energy, or 1% of an affinity), and 9 differ by over 0.1 eV. In 8 of those Psi4's total energies are the higher, as they would be if it stopped in a higher state. The median difference is 0.3 meV. ", "doubts": ["Some of these results are doubtful; see the notes after them."], "ionisation": {"vertical_ionisation_energy": {"eV": {"ωB97M-V": 9.4, "PBE0-D3(BJ)": 9.04, "r²SCAN-D4": 8.84, "B2GP-PLYP-D3(BJ)": 8.94, "CCSD(T)": 9.13}, "agreement": "They agree on its sign, and span 0.56 eV (6% of ωB97M-V's).", "of_which_eV": {"spin–orbit": -0.01}}, "adiabatic_ionisation_energy": {"eV": {"ωB97M-V": 9.3, "PBE0-D3(BJ)": 9.06, "r²SCAN-D4": 8.86, "B2GP-PLYP-D3(BJ)": 8.83, "CCSD(T)": 9.1}, "agreement": "They agree on its sign, and span 0.47 eV (5% of ωB97M-V's).", "of_which_eV": {"zero-point": 0.01, "spin–orbit": -0.02}}, "the_ion's_relaxation_from_the_neutral's_structure_in_ωB97M-V_eV": -0.11, "the_orbital_that_is_emptied_in_ωB97M-V": {"percent_on": {"Ru 4d": 83, "Ru 5s": 9, "Br 4p": 8}, "rms_radius_Å": 1.2, "without_that_electron_it_is_a": "quintet"}}, "attachment": {"vertical_electron_affinity": {"eV": {"ωB97M-V": 3.25, "PBE0-D3(BJ)": 3.02, "r²SCAN-D4": 2.82, "B2GP-PLYP-D3(BJ)": 3.01, "CCSD(T)": 3.17}, "agreement": "They agree on its sign, and span 0.43 eV (13% of ωB97M-V's).", "of_which_eV": {"spin–orbit": -0.03}}, "adiabatic_electron_affinity": {"eV": {"ωB97M-V": 3.95, "PBE0-D3(BJ)": 3.65, "r²SCAN-D4": 3.44, "B2GP-PLYP-D3(BJ)": 3.66, "CCSD(T)": 3.86}, "agreement": "They agree on its sign, and span 0.51 eV (13% of ωB97M-V's).", "of_which_eV": {"zero-point": 0.02, "spin–orbit": -0.03}}, "anion's_vertical_detachment_energy": {"eV": {"ωB97M-V": 4.38, "PBE0-D3(BJ)": 3.97, "r²SCAN-D4": 3.74, "B2GP-PLYP-D3(BJ)": 4.07, "CCSD(T)": 4.14}, "agreement": "They agree on its sign, and span 0.64 eV (15% of ωB97M-V's).", "of_which_eV": {"spin–orbit": -0.01}}, "the_ion's_relaxation_from_the_neutral's_structure_in_ωB97M-V_eV": -0.69, "the_extra_electron's_orbital_in_the_relaxed_anion_in_ωB97M-V": {"percent_on": {"Ru 4d": 85, "Ru 5s": 10, "Br 4p": 4}, "rms_radius_Å": 1.2, "without_that_electron_it_is_a": "sextet"}}, "breaking": {"a_threshold_is": "The least energy that an electron has to bring, for two parts at rest in their lowest forms. An ion can appear later than that, since no barrier or rate of breaking is calculated, and attachment happens only at the molecule's resonances, which aren't calculated either. A negative threshold means that the step gives out energy. To break a bond into neutrals or an ion pair, an electron usually has to excite the molecule first, which can take several eV more than the energy given. Only the breaks that are listed were calculated, and another, such as one within a ligand or the loss of H2 or HX, may need less.", "breaks": [{"parts": [{"species": "RuBr2", "name": "ruthenium dibromide", "spins": {"RuBr2": "quintet", "RuBr2⁺": "quartet", "RuBr2⁻": "quartet"}, "in_ωB97M-V_eV": {"adiabatic ionisation energy": 9.41, "adiabatic electron affinity": 2.9}}, {"species": "Br", "name": "bromine atom", "spins": {"Br": "doublet", "Br⁺": "triplet", "Br⁻": "singlet"}, "in_ωB97M-V_eV": {"adiabatic ionisation energy": 11.71, "adiabatic electron affinity": 3.23}}], "thresholds": [{"bond dissociation energy at 0 K": "RuBr3 → RuBr2 + Br", "eV": {"ωB97M-V": 1.77, "PBE0-D3(BJ)": 2.04, "r²SCAN-D4": 2.39, "B2GP-PLYP-D3(BJ)": 2.1, "CCSD(T)": 1.95}, "agreement": "They agree on its sign, and span 0.62 eV (35% of ωB97M-V's).", "of_which_eV": {"zero-point": -0.03, "spin–orbit": -0.14}}, {"dissociative ionisation": "e⁻ + RuBr3 → RuBr2⁺ + Br + 2 e⁻", "eV": {"ωB97M-V": 11.18, "PBE0-D3(BJ)": 11.29, "r²SCAN-D4": 11.42, "B2GP-PLYP-D3(BJ)": 11.31, "CCSD(T)": 11.29}, "agreement": "They agree on its sign, and span 0.24 eV (2% of ωB97M-V's).", "of_which_eV": {"zero-point": -0.02, "spin–orbit": -0.25}, "dissociation_energy_of_RuBr3⁺_into_these_in_ωB97M-V_eV": 1.88}, {"dissociative ionisation": "e⁻ + RuBr3 → RuBr2 + Br⁺ + 2 e⁻", "eV": {"ωB97M-V": 13.48, "PBE0-D3(BJ)": 13.79, "r²SCAN-D4": 14.2, "B2GP-PLYP-D3(BJ)": 13.77, "CCSD(T)": 13.62}, "agreement": "They agree on its sign, and span 0.72 eV (5% of ωB97M-V's).", "of_which_eV": {"zero-point": -0.03, "spin–orbit": -0.2}, "dissociation_energy_of_RuBr3⁺_into_these_in_ωB97M-V_eV": 4.18}, {"dissociative attachment": "e⁻ + RuBr3 → RuBr2⁻ + Br", "eV": {"ωB97M-V": -1.13, "PBE0-D3(BJ)": -0.57, "r²SCAN-D4": -0.19, "B2GP-PLYP-D3(BJ)": -0.7, "CCSD(T)": -0.85}, "agreement": "They agree on its sign, and span 0.94 eV (83% of ωB97M-V's).", "of_which_eV": {"zero-point": -0.03, "spin–orbit": -0.15}, "dissociation_energy_of_RuBr3⁻_into_these_in_ωB97M-V_eV": 2.82}, {"dissociative attachment": "e⁻ + RuBr3 → RuBr2 + Br⁻", "eV": {"ωB97M-V": -1.46, "PBE0-D3(BJ)": -1.22, "r²SCAN-D4": -0.94, "B2GP-PLYP-D3(BJ)": -1.13, "CCSD(T)": -1.31}, "agreement": "They agree on its sign, and span 0.52 eV (36% of ωB97M-V's).", "of_which_eV": {"zero-point": -0.03, "spin–orbit": 0.01}, "dissociation_energy_of_RuBr3⁻_into_these_in_ωB97M-V_eV": 2.49}, {"ion pair": "e⁻ + RuBr3 → RuBr2⁺ + Br⁻ + e⁻", "eV": {"ωB97M-V": 7.95, "PBE0-D3(BJ)": 8.03, "r²SCAN-D4": 8.09, "B2GP-PLYP-D3(BJ)": 8.08, "CCSD(T)": 8.03}, "agreement": "They agree on its sign, and span 0.14 eV (2% of ωB97M-V's).", "of_which_eV": {"zero-point": -0.02, "spin–orbit": -0.1}}]}], "notes": ["In ωB97M-V the lowest dissociative ionisation here is e⁻ + RuBr3 → RuBr2⁺ + Br + 2 e⁻, at 11.18 eV. It's the lowest in the other methods too.", "In ωB97M-V the lowest dissociative attachment here is e⁻ + RuBr3 → RuBr2 + Br⁻, at -1.46 eV. It's the lowest in the other methods too."]}, "structures": [{"species": "RuBr3", "spin": "quartet", "⟨S²⟩_in_ωB97M-V": 3.77, "spins_relaxed": ["doublet", "quartet", "sextet"], "electronic_energies_of_other_low_spins_over_this_one_eV": {"sextet": {"ωB97M-V": 0.31, "PBE0-D3(BJ)": 0.21, "r²SCAN-D4": 0.23, "B2GP-PLYP-D3(BJ)": 0.3}, "doublet": {"ωB97M-V": 0.4, "PBE0-D3(BJ)": 0.5, "r²SCAN-D4": 0.55, "B2GP-PLYP-D3(BJ)": 0.49}}, "in_ωB97X-D3(BJ)": {"parts": [{"part": "Ru", "count": 1, "Hirshfeld_charge_e": 0.4, "Hirshfeld_spin": 2.32}, {"part": "Br", "count": 2, "distances_Å": {"Ru–Br": 2.331}, "Hirshfeld_charge_e": -0.16, "Hirshfeld_spin": 0.23}, {"part": "Br", "count": 1, "distances_Å": {"Ru–Br": 2.29}, "Hirshfeld_charge_e": -0.08, "Hirshfeld_spin": 0.22}], "angles_degrees": {"Br–Ru–Br": [105, 150]}, "zero_point_energy_eV": 0.068, "harmonic_wavenumbers_cm⁻¹": "56 62 72 242 319 345", "atoms_Å": "Ru 0.000 0.000 0.000; Br 1.272 -0.804 -1.781; Br 0.033 2.279 -0.230; Br -1.291 -0.393 1.901"}}, {"species": "RuBr3⁺", "spin": "triplet", "⟨S²⟩_in_ωB97M-V": 2.02, "spins_relaxed": ["singlet", "triplet", "quintet"], "electronic_energies_of_other_low_spins_over_this_one_eV": {"quintet": {"ωB97M-V": 0.08, "PBE0-D3(BJ)": -0.02, "r²SCAN-D4": 0.01, "B2GP-PLYP-D3(BJ)": 0.09}, "singlet": {"ωB97M-V": 0.29, "PBE0-D3(BJ)": 0.3, "r²SCAN-D4": 0.31, "B2GP-PLYP-D3(BJ)": 0.22, "note": "This is a mixture of spins (⟨S²⟩ is 1.03 in ωB97M-V), so the pure singlet's gap may differ much. It's probably about twice as large."}}, "starts_relaxed": {"by the learned potential": 54, "by DFT": 21}, "in_ωB97X-D3(BJ)": {"parts": [{"part": "Ru", "count": 1, "Hirshfeld_charge_e": 0.54, "Hirshfeld_spin": 1.43}, {"part": "Br", "count": 3, "distances_Å": {"Ru–Br": 2.231}, "Hirshfeld_charge_e": 0.15, "Hirshfeld_spin": 0.19}], "angles_degrees": {"Br–Ru–Br": [113]}, "zero_point_energy_eV": 0.076, "harmonic_wavenumbers_cm⁻¹": "31 75 76 300 371 371", "atoms_Å": "Ru 0.000 0.000 0.000; Br 1.563 -1.179 -1.071; Br 0.463 2.181 0.100; Br -0.536 -0.866 1.985"}}, {"species": "RuBr3⁻", "spin": "quintet", "⟨S²⟩_in_ωB97M-V": 6.01, "spins_relaxed": ["singlet", "triplet", "quintet"], "starts_relaxed": {"by the learned potential": 40, "by DFT": 15}, "in_ωB97X-D3(BJ)": {"parts": [{"part": "Ru", "count": 1, "Hirshfeld_charge_e": 0.25, "Hirshfeld_spin": 3.26}, {"part": "Br", "count": 3, "distances_Å": {"Ru–Br": 2.467}, "Hirshfeld_charge_e": -0.42, "Hirshfeld_spin": 0.25}], "angles_degrees": {"Br–Ru–Br": [120]}, "zero_point_energy_eV": 0.052, "harmonic_wavenumbers_cm⁻¹": "46 46 66 187 247 247", "atoms_Å": "Ru 0.000 0.000 0.000; Br 0.902 -1.394 -1.825; Br 0.207 2.456 -0.103; Br -1.097 -1.065 1.937"}}], "notes_on_the_results": {"doubts": ["The methods disagree on the spin of RuBr3⁺: the quintet is lower in PBE0-D3(BJ), by up to 0.02 eV. The relaxed RuBr3⁺ is taken as the triplet in every method.", "The methods disagree on the spin of RuBr2⁺: the sextet is lower in r²SCAN-D4, by up to 0.02 eV. The relaxed RuBr2⁺ is taken as the quartet in every method."]}, "run_times": ["ωB97X-D3(BJ) relaxations of a neutral species, with its vibrations, and its single points in four functionals and with spin–orbit coupling, and its ions at that structure, its Hartree–Fock orbitals and its dipole in small fields, in PySCF (4 atoms): 1,059 s on 8 vCPUs (AMD EPYC).", "CCSD(T) in a quadruple-zeta basis, in PySCF, 6 runs (4 atoms): 849 to 1,856 s each on 16 vCPUs (AMD EPYC).", "search over the ions' shapes, conformers and spins, with the learned potential OrbMol-v2, 2 runs (3 to 4 atoms): 19 to 31 s each on 4 vCPUs (AMD EPYC, Intel Xeon).", "ωB97X-D3(BJ) relaxations of a cation, with its vibrations, and its single points in four functionals and with spin–orbit coupling, in PySCF (4 atoms): 2,056 s on 8 vCPUs (AMD EPYC).", "ωB97X-D3(BJ) relaxations of an anion, with its vibrations, and its single points in four functionals and with spin–orbit coupling, in PySCF (4 atoms): 1,768 s on 8 vCPUs (AMD EPYC).", "ωB97X-D3(BJ) relaxations of a neutral species, with its vibrations, and its single points in four functionals and with spin–orbit coupling, and its ions at that structure, its Hartree–Fock orbitals and its dipole in small fields, in PySCF, 2 runs (1 to 3 atoms): 18 to 1,084 s each on 4 vCPUs (AMD EPYC).", "CCSD(T) in a quadruple-zeta basis, in PySCF, 6 runs (3 atoms): 349 to 814 s each on 8 vCPUs (AMD EPYC).", "ωB97X-D3(BJ) relaxations of a cation, with its vibrations, and its single points in four functionals and with spin–orbit coupling, in PySCF, 2 runs (1 to 3 atoms): 17 to 1,507 s each on 4 vCPUs (AMD EPYC).", "ωB97X-D3(BJ) relaxations of an anion, with its vibrations, and its single points in four functionals and with spin–orbit coupling, in PySCF, 2 runs (1 to 3 atoms): 22 to 740 s each on 4 vCPUs (AMD EPYC, Intel Xeon).", "CCSD(T) in a quadruple-zeta basis, in PySCF, 3 runs (1 atoms): 13 to 16 s each on 4 vCPUs (AMD EPYC)."]}